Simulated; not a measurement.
{"formula": "NpRu2", "space_group": "Fd-3m", "property": "Mössbauer parameters", "of": {"nucleus": "99Ru"}, "method": {"name": "r²SCAN", "program": "dft", "known_error": "In our tests its isomer shifts missed 11 measured ones by 0.06 mm/s on average, of a range of 1.9."}, "notes": ["The parameters are for atoms at rest. Velocities are for the γ ray of 89.4 keV. The coupling is eQVzz, for the excited level's tabulated quadrupole moment Q of +231 mb (Stone, IAEA, INDC(NDS)-0833, 2021).", "The hyperfine field rests on the calculated magnetic order, leaves out its orbital and dipolar parts, which can be as large, and isn't given as a value. In our tests on two oxides, with parallel spins, it was 0.9 and 2.9 times the measured one.", "The isomer shift is against Ru metal, from the density at the nucleus by a straight line that is fitted to the measured shifts of 11 sites. Four of those are complex ions, which we calculated in salts of our own choice. We haven't compared this nucleus's calculated couplings with measured ones.", "Spin–orbit coupling is left out, which can move the gradients at and beside Np. In our tests it moved some heavy elements' by next to nothing, and Bi's in Bi₂Se₃ by over half.", "The gradients are those of the magnetic state, whose order, uneven filling of the orbitals or slight distortion can give a site a gradient or an asymmetry that the structure's symmetry forbids.", "The remaining notes are on the crystal's structure and ground state.", "A partly filled 5f shell has several states in r²SCAN, and a calculation can end in one that is up to 0.1 eV per atom above the lowest, with another gap and another ranking of the magnetic orders. In our tests, r²SCAN's volumes for metals with moments on uranium, plutonium or americium ran from 6% too small to 15% too large.", "The ground state's moments on neptunium are the spins alone, without the orbital moments that spin–orbit coupling brings. The real moments on neptunium, and their order, may be quite different, and in many such metals they vanish.", "DFT can miss strong correlation in the 5f bands of neptunium, so the real states at the Fermi level may be quite different.", "The magnetic orders were compared without spin–orbit coupling, which is strong on Ru, and can change which is lowest.", "r²SCAN can give a metal moments that are too large, or that the real one lacks, and can choose the wrong order."], "structure": {"origin_choice": 2, "cell": {"a": 7.508}, "sites": [["Np", "8a", 0.125, 0.125, 0.125], ["Ru", "16d", 0.5, 0.5, 0.5]], "relaxed_in": "r²SCAN", "starting_structure": "a measured one from the Crystallography Open Database"}, "values": {"sites": {"Ru": {"isomer_shift_mm_per_s": 0.16, "quadrupole_coupling_mm_per_s": -0.53, "Vzz_1e21_V_per_m2": -6.8, "asymmetry": 0, "Vzz_axis": "along ⟨111⟩", "contact_hyperfine_field_T": null}}}, "ground_state": {"method": "r²SCAN", "program": "dft", "energy_above_hull_meV_per_atom": 0, "magnetic_order": "ferrimagnetic"}, "notes_on_the_results": {"notes": ["At Ru the calculation gives a contact hyperfine field of +6.0 T, counted as positive along the crystal's net spin moment.", "By Löwdin's projections, Ru's d orbitals hold 7.21 electrons, and dxy + dx²−y² − (dxz + dyz)/2 − dz² is +0.15, with z along the axis of Vzz. These counts move charge from anions to cations, so they compare only between sites with like neighbours, and to about 0.03 electron. A positive imbalance makes Vzz more positive, but uneven p orbitals, which aren't counted, often outweigh it."]}, "run_times": {"this_property": ["r²SCAN single point with electric field gradients (6 atoms, 16×16×16 k-mesh, spin-polarised): 30 s on 16 vCPUs (AMD EPYC).", "r²SCAN single point with electric field gradients (6 atoms, 12×12×12 k-mesh, spin-polarised): 27 s on 4 vCPUs (AMD EPYC).", "r²SCAN single point (6 atoms, 1,024 k-points, spin-polarised): 40 s on 4 vCPUs (AMD EPYC).", "Together these used 12 vCPU-minutes."]}}